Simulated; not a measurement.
{"property": "energy of a planar fault", "host": "Si", "host_structure": "hexagonal-diamond", "fault": "I3 (T2) stacking fault on (0 0 0 1)", "series": ["The I3 (T2) stacking fault on (0 0 0 1) in hexagonal-diamond crystals", "Planar faults in hexagonal-diamond Si"], "definition": "The energy is the excess over the perfect crystal, for each unit of the fault's area. A negative energy means that the faulted crystal lies below the perfect one.", "method": "r²SCAN, with plane waves and PAW, in a periodic cell of 32 atoms with no vacuum, and one fault in its 51 Å. The stacking defines the structure, so none was searched for. The atoms and the cell relaxed along the normal, keeping the threefold symmetry. The plane waves faded out smoothly about a cutoff of 300 eV, with Gaussian smearing of 0.01 eV, and energies are taken to zero width. It was relaxed on 7×7×1 k-points, and its energy is on 12×12×1. The DFT code's search for lower electronic states ran on each final structure, and included magnetic ones. HSE06, PBEsol and LDA repeated it as single points on r²SCAN's structures, at 300, 300 and 300 eV. The structures were scaled by 0.998 for PBEsol and 0.992 for LDA, which brings the pure host to that functional's own volume. HSE06 took the coarser mesh, and its energies add r²SCAN's change from that to the finer one. TASK gave band edges alone. There is no spin–orbit coupling, and no vibration or temperature. Neighbours are listed out to 2.87 Å, or to 1.22 times the nearest one's distance if that is more.", "known_errors": "Against measured intrinsic, I2 and single Shockley faults in 20 semiconductors, the median error was 10% (6 mJ/m²) in r²SCAN, 11% in HSE06, 18% in PBEsol and 29% in LDA. r²SCAN missed by a factor of 1.7 to 4.6 in ZnO, where it was low, and in GaN, InN, BeO, ZnS and ZnSe, where it was high. Other stackings' energies weren't checked. Cells half as long again moved 14 faults' energies by 1.2 mJ/m² (0.5%) on average, and at most by 9 (2.5%).", "fault_energy_mJ_per_m2": {"r2SCAN": -84.1, "HSE06": -79.0, "PBEsol": -70.9, "LDA": -74.5}, "agreement": "The methods agree on the sign. They span 13.2, or 17% of their mean size.", "band_edges": {"about": "These are one-electron levels of the repeated cell, with no exciton. Each shift is from the perfect crystal's edge, aligned by the atoms' potentials midway between faults, and a narrowing over the gap means that the bands overlap. r²SCAN looked for the edges at the crystal's valleys and along lines of the plane's zone, and the other functionals took its best k-points, which are in the cell's first two reciprocal vectors. A share is a level's within 9 Å of a fault's middle, where 38% of the atoms lie. A level that the fault binds weakly or repels depends on the faults' spacing. A shift away from the gap comes from the repetition, and a lone fault has none. Against 12 measured falls of an exciton's energy at stacking faults, HSE06's narrowing had a median error of 23% (0.03 eV). It was within 15% for six of seven faults in 4H-SiC and 78% too large for the (4,1) fault, and 31 to 52% too small in GaN, ZnO and GaAs. Other boundaries' levels weren't checked. Cells half as long again moved five narrowings by 0.02 eV (14%) on average, and more than doubled 3C-SiC's, which is polar.", "HSE06": {"perfect_gap_eV": 0.97, "narrowing_eV": -0.022, "last_filled_level": {"shift_eV": -0.021, "share_near_a_fault": 0.15, "k_in_the_plane": [0.0, 0.0]}, "first_empty_level": {"shift_eV": 0.001, "share_near_a_fault": 0.33, "k_in_the_plane": [0.5, 0.0]}}, "r2SCAN": {"perfect_gap_eV": 0.612, "narrowing_eV": -0.022, "last_filled_level": {"shift_eV": -0.02, "share_near_a_fault": 0.16, "k_in_the_plane": [0.0, 0.0]}, "first_empty_level": {"shift_eV": 0.002, "share_near_a_fault": 0.32, "k_in_the_plane": [0.5, 0.0]}}, "TASK": {"perfect_gap_eV": 0.874, "narrowing_eV": -0.024, "last_filled_level": {"shift_eV": -0.022, "share_near_a_fault": 0.17, "k_in_the_plane": [0.0, 0.0]}, "first_empty_level": {"shift_eV": 0.001, "share_near_a_fault": 0.33, "k_in_the_plane": [0.5, 0.0]}}, "agreement_on_the_narrowing": "The methods agree on the sign. They span 0.002, or 9% of their mean size."}, "at_the_fault_r2SCAN": {"energy_for_each_cell_of_the_plane_meV": -66.8, "area_of_that_cell_ang2": 12.72, "on_the_coarser_mesh_mJ_per_m2": -85.4, "expansion_along_the_normal_ang": -0.054, "before_relaxing_mJ_per_m2": -79.3, "layers_by_cubic_or_hexagonal_stacking": "hhhhhhhchchhhhhh", "nearest_inequivalent_atoms": [{"element": "Si", "height_ang": -5.13, "stacking": "hexagonal", "neighbours_ang": "3 Si at 2.351, 1 Si at 2.373", "bader_charge_e": -0.01}, {"element": "Si", "height_ang": -4.33, "stacking": "cubic", "neighbours_ang": "4 Si at 2.352", "bader_charge_e": 0.01}, {"element": "Si", "height_ang": -1.98, "stacking": "cubic", "neighbours_ang": "4 Si at 2.352", "bader_charge_e": 0.01}, {"element": "Si", "height_ang": -1.19, "stacking": "hexagonal", "neighbours_ang": "3 Si at 2.351, 1 Si at 2.375", "bader_charge_e": -0.01}]}, "perfect_crystal_r2SCAN": {"space_group": "P6_3/mmc (194)", "unstrained_cell_to_which_the_indices_refer": {"a_ang": 3.832, "b_ang": 3.832, "c_ang": 6.342, "alpha": 90.0, "beta": 90.0, "gamma": 120.0}, "bulk_modulus_at_fixed_shape_and_sites_GPa": 97, "unstrained_gap_eV": 0.61, "atoms": [{"element": "Si", "neighbours_ang": "3 Si at 2.353, 1 Si at 2.371", "bader_charge_e": 0.0}]}, "structure_r2SCAN": {"space_group": "P-6m2 (187)", "cell_ang": [[3.832, 0.0, 0.0], [1.916, 3.319, 0.0], [0.0, 0.0, 50.686]], "atoms_ang": ["Si 0.000 0.000 0.025", "Si 0.000 0.000 2.396", "Si 1.916 1.106 3.196", "Si 1.916 1.106 5.567", "Si 0.000 0.000 6.367", "Si 0.000 0.000 8.739", "Si 1.916 1.106 9.538", "Si 1.916 1.106 11.910", "Si 0.000 0.000 12.709", "Si 0.000 0.000 15.081", "Si 1.916 1.106 15.881", "Si 1.916 1.106 18.252", "Si 0.000 0.000 19.051", "Si 0.000 0.000 21.424", "Si 1.916 1.106 22.219", "Si 1.916 1.106 24.572", "Si 3.832 2.213 25.366", "Si 3.832 2.213 27.741", "Si 1.916 1.106 28.536", "Si 1.916 1.106 30.889", "Si 0.000 0.000 31.684", "Si 0.000 0.000 34.057", "Si 1.916 1.106 34.856", "Si 1.916 1.106 37.227", "Si 0.000 0.000 38.027", "Si 0.000 0.000 40.398", "Si 1.916 1.106 41.198", "Si 1.916 1.106 43.569", "Si 0.000 0.000 44.369", "Si 0.000 0.000 46.740", "Si 1.916 1.106 47.540", "Si 1.916 1.106 49.911"]}, "run_times": ["r²SCAN relaxation of the perfect crystal, in the DFT code (4 atoms): 8 s on 8 vCPUs (AMD EPYC).", "r²SCAN relaxation of a fault, with single points of it and of the perfect crystal, in the DFT code (32 atoms): 66 s on 16 vCPUs (Intel Xeon 6975P-C).", "HSE06 single points on r²SCAN's structures, in the DFT code (32 atoms): 194 s on 16 vCPUs (Intel Xeon 6975P-C).", "PBEsol search for the perfect crystal's volume, in the DFT code (4 atoms): 22 s on 8 vCPUs (Intel Xeon).", "PBEsol single points on r²SCAN's structures, in the DFT code (32 atoms): 23 s on 16 vCPUs (AMD EPYC 9755).", "LDA search for the perfect crystal's volume, in the DFT code (4 atoms): 8 s on 8 vCPUs (Intel Xeon).", "LDA single points on r²SCAN's structures, in the DFT code (32 atoms): 24 s on 16 vCPUs (Intel Xeon 6975P-C).", "TASK single points on r²SCAN's structures, in the DFT code (32 atoms): 78 s on 16 vCPUs (AMD EPYC 9755)."]}